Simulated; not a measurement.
{"formula": "HfPd2Zn3", "space_group": "P6/mmm", "property": "relaxed structure and formation energy", "method": {"name": "r²SCAN", "program": "dft", "known_error": "On alloys and other crystals with few anions or none in our tests, it missed measured formation enthalpies by 0.05 eV per atom and volumes by 1.5% on average. Its competing phases and elements may have used any of our builds. Put on one zero, their energies agreed within 0.13 meV per atom in nine of ten, but about one magnetic run in fifty ended in another state."}, "notes": ["A learned potential took the relaxation's first steps, and DFT finished it. No distortion of lower symmetry was looked for, except any that an order of spins or orbitals brings, so the crystal may be unstable against one.", "The values with spin–orbit coupling rest on a further run, with no atom moved. All the others leave it out.", "The hull is built from a list of measured and predicted phases of these elements, in the same method. Most of those were relaxed by a learned potential and then loosely by DFT, which in a few left the potential's cell as it was.", "In our tests the cohesive energies of 22 transition metals missed by 0.4 eV per atom on average, and a compound carries its elements' errors in proportion.", "The states at the Fermi level are averaged over about 0.1 eV.", "The formation energy is relative to hcp Hf, fcc Pd (ferromagnetic in r²SCAN, unlike the real metal; the moments lower that metal by about 10 meV per Pd atom) and hcp Zn.", "Our list of phases has no other structure of this formula, so none was compared."], "structure": {"cell": {"a": 5.013, "c": 4.325}, "sites": [["Hf", "1a", 0, 0, 0], ["Pd", "2c", "1/3", "2/3", 0], ["Zn", "3g", 0.5, 0, 0.5]], "relaxed_in": "r²SCAN", "before_relaxation": {"source": "a calculated one from the Alexandria database", "space_group": "P6/mmm", "cell": {"a": 5.063, "c": 4.365}, "sites": [["Hf", "1a", 0, 0, 0], ["Pd", "2c", "1/3", "2/3", 0], ["Zn", "3g", 0.5, 0, 0.5]]}}, "values": {"formation_energy_eV_per_atom": -0.482, "energy_above_hull_meV_per_atom": 36, "cohesive_energy_eV_per_atom": 3.64, "band_gap_eV": 0.0, "states_at_fermi_level_per_eV_per_atom": 0.57, "unenhanced_sommerfeld_coefficient_mJ_per_K2_per_mol_of_atoms": 1.35, "density_g_per_cm3": 10.36, "volume_Å3_per_atom": 15.69, "magnetic_order": "none", "formation_energy_with_spin_orbit_eV_per_atom": -0.48, "band_gap_with_spin_orbit_eV": 0.0, "states_at_fermi_level_with_spin_orbit_per_eV_per_atom": 0.59, "dimensions_of_bonding": 3, "is_polar": false, "nearest_neighbours_Å": {"Zn–Zn": 2.51, "Pd–Zn": 2.6, "Hf–Pd": 2.89}, "neighbours": {"Hf": "6 Pd at 2.89 Å and 12 Zn at 3.31 Å", "Pd": "6 Zn at 2.60 Å, 3 Hf at 2.89 Å and 3 Pd at 2.89 Å", "Zn": "4 Zn at 2.51 Å, 4 Pd at 2.60 Å and 4 Hf at 3.31 Å [distorted icosahedron]"}, "lowest_mixture_of_other_formulas": [{"formula": "Hf6Pd8Zn15", "space_group": "Fm-3m", "share_of_atoms": 0.46, "formation_energy_eV_per_atom": -0.483, "structure_is_by_analogy": true}, {"formula": "HfPd2Zn", "space_group": "Pmmn", "share_of_atoms": 0.286, "formation_energy_eV_per_atom": -0.699, "structure_is_from": "OQMD"}, {"formula": "PdZn3", "space_group": "I4/mmm", "share_of_atoms": 0.254, "formation_energy_eV_per_atom": -0.376, "structure_is_from": "the Materials Project"}], "energy_above_that_mixture_meV_per_atom": 36}, "notes_on_the_results": {"notes": ["No lower state came from starting with parallel or opposed spins."]}, "run_times": {"relaxation_and_ground_state": ["The learned potential PET-MAD, first guess at the structure, which DFT may not use (6 atoms): 12 s on 4 vCPUs (Intel Xeon).", "r²SCAN single point, 10 runs: from 9 s (6 atoms, 392 k-points, light settings) to 56 s (12 atoms, 192 k-points, spin-polarised, light settings) on 4 vCPUs (Intel Xeon), summing to 3.7 min.", "r²SCAN relaxation (6 atoms, 576 k-points, 4 steps): 17 s on 4 vCPUs (Intel Xeon).", "r²SCAN relaxation (6 atoms, 1,200 k-points, 4 steps): 12 s on 16 vCPUs (Intel Xeon).", "r²SCAN single point with band energies (6 atoms, 576 k-points, bands at 192 k-points): 19 s on 4 vCPUs (Intel Xeon).", "r²SCAN single point with density of states (6 atoms, 252 k-points, 2,016-point k-mesh for the density of states): 17 s on 4 vCPUs (Intel Xeon).", "r²SCAN+SOC single point with density of states (6 atoms, 252 k-points, 2,016-point k-mesh for the density of states): 16 s on 16 vCPUs (Intel Xeon).", "Together these used 27 vCPU-minutes."]}}